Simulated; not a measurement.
{"formula": "Nb2O2(Se2O5)(SeO3)2", "space_group": "Pc", "property": "infrared spectrum", "method": {"name": "r²SCAN, from the harmonic vibrations at Γ and the Born charges", "program": "dft", "known_error": "In our tests of r²SCAN on 200 measured infrared and Raman lines of 41 crystals, half of the frequencies were within 1.6% and nine in ten within 7%, soft ones worst, but no intensity was compared with a measurement."}, "notes": ["By symmetry, the optical modes are 55A′ + 56A″, seen in both Raman and infrared spectra.", "Only a few kinds of bond are examined in naming a mode's motion, so it may also stretch others.", "The lines are at their harmonic, transverse frequencies. Stability away from Γ wasn't calculated. Intensities are areas, averaged over directions and for a mole of the formula as it's written. A relative one has the largest as 100. Brackets give the direction of the field that is absorbed. Only the main shares of the kinetic energy are given.", "The remaining notes are on the crystal's structure and ground state.", "The gap in r²SCAN is typically 20 to 30% too narrow, by our tests."], "caution": "Some of these results are doubtful; see the notes after them.", "structure": {"cell": {"a": 11.461, "b": 6.724, "c": 7.59, "beta": 108.95}, "sites": [["Nb", "2a", 0, 0.0043, 0], ["Nb", "2a", 0.3496, 0.4932, 0.8893], ["Se", "2a", 0.0126, 0.4442, 0.7393], ["Se", "2a", 0.336, 0.0567, 0.1524], ["Se", "2a", 0.6613, 0.4824, 0.4333], ["Se", "2a", 0.6739, 0.0709, 0.7794], ["O", "2a", 0.0034, 0.0781, 0.2282], ["O", "2a", 0.011, 0.2871, 0.5592], ["O", "2a", 0.168, 0.4784, 0.8323], ["O", "2a", 0.1828, 0.0144, 0.0538], ["O", "2a", 0.3327, 0.2156, 0.3279], ["O", "2a", 0.3552, 0.4212, 0.6647], ["O", "2a", 0.3595, 0.2133, 0.9899], ["O", "2a", 0.5305, 0.4727, 0.5034], ["O", "2a", 0.5879, 0.0995, 0.3288], ["O", "2a", 0.6775, 0.246, 0.964], ["O", "2a", 0.7669, 0.4157, 0.626], ["O", "2a", 0.8205, 0.0212, 0.3891], ["O", "2a", 0.9921, 0.287, 0.9028]], "relaxed_in": "r²SCAN", "starting_structure": "a calculated one from the Materials Project"}, "values": {"infrared_active_lines": 111, "strongest_line_cm-1": 611, "its_intensity_km_per_mol": 4158, "total_intensity_km_per_mol": 26205, "highest_polar_longitudinal_frequency_cm-1": 975, "lines": [{"frequency_cm-1": 30, "symmetry": "A″ (∥ b)", "relative_intensity": 0, "raman_active": true, "kinetic_energy": "O 61%, Se 35%"}, {"frequency_cm-1": 50, "symmetry": "A′ (⊥ b)", "relative_intensity": 0, "raman_active": true, "kinetic_energy": "Se 54%, O 39%"}, {"frequency_cm-1": 51, "symmetry": "A″ (∥ b)", "relative_intensity": 0, "raman_active": true, "kinetic_energy": "O 60%, Se 30%"}, {"frequency_cm-1": 58, "symmetry": "A′ (⊥ b)", "relative_intensity": 0, "raman_active": true, "kinetic_energy": "O 41%, Se 41%, Nb 18%"}, {"frequency_cm-1": 58, "symmetry": "A″ (∥ b)", "relative_intensity": 0, "raman_active": true, "kinetic_energy": "O 60%, Se 26%"}, {"frequency_cm-1": 67, "symmetry": "A′ (⊥ b)", "relative_intensity": 0, "raman_active": true, "kinetic_energy": "Se 51%, O 31%, Nb 18%"}, {"frequency_cm-1": 71, "symmetry": "A″ (∥ b)", "relative_intensity": 0, "raman_active": true, "kinetic_energy": "Se 39%, Nb 33%, O 28%"}, {"frequency_cm-1": 81, "symmetry": "A′ (⊥ b)", "relative_intensity": 0, "raman_active": true, "kinetic_energy": "O 37%, Nb 36%, Se 26%"}, {"frequency_cm-1": 81, "symmetry": "A″ (∥ b)", "relative_intensity": 0, "raman_active": true, "kinetic_energy": "Se 41%, O 40%, Nb 19%"}, {"frequency_cm-1": 87, "symmetry": "A′ (⊥ b)", "relative_intensity": 0, "raman_active": true, "kinetic_energy": "O 39%, Se 31%, Nb 29%"}, {"frequency_cm-1": 90, "symmetry": "A″ (∥ b)", "relative_intensity": 0, "raman_active": true, "kinetic_energy": "O 58%, Se 29%"}, {"frequency_cm-1": 90, "symmetry": "A′ (⊥ b)", "relative_intensity": 0, "raman_active": true, "kinetic_energy": "Se 44%, O 28%, Nb 28%"}, {"frequency_cm-1": 95, "symmetry": "A″ (∥ b)", "relative_intensity": 0, "raman_active": true, "kinetic_energy": "O 62%, Se 34%"}, {"frequency_cm-1": 96, "symmetry": "A′ (⊥ b)", "relative_intensity": 0, "raman_active": true, "kinetic_energy": "Nb 36%, O 32%, Se 32%"}, {"frequency_cm-1": 104, "symmetry": "A″ (∥ b)", "relative_intensity": 0, "raman_active": true, "kinetic_energy": "Se 53%, O 46%"}, {"frequency_cm-1": 107, "symmetry": "A′ (⊥ b)", "relative_intensity": 0, "raman_active": true, "kinetic_energy": "O 61%, Se 28%"}, {"frequency_cm-1": 111, "symmetry": "A″ (∥ b)", "relative_intensity": 0, "raman_active": true, "kinetic_energy": "O 39%, Se 38%, Nb 23%"}, {"frequency_cm-1": 113, "symmetry": "A″ (∥ b)", "relative_intensity": 0, "raman_active": true, "kinetic_energy": "O 62%, Se 30%"}, {"frequency_cm-1": 116, "symmetry": "A′ (⊥ b)", "relative_intensity": 0, "raman_active": true, "kinetic_energy": "O 63%, Se 21%, Nb 17%"}, {"frequency_cm-1": 128, "symmetry": "A″ (∥ b)", "relative_intensity": 0, "raman_active": true, "kinetic_energy": "O 52%, Se 43%"}, {"frequency_cm-1": 143, "symmetry": "A″ (∥ b)", "relative_intensity": 0, "raman_active": true, "kinetic_energy": "O 58%, Se 32%"}, {"frequency_cm-1": 145, "symmetry": "A′ (⊥ b)", "relative_intensity": 2, "raman_active": true, "kinetic_energy": "O 54%, Se 42%"}, {"frequency_cm-1": 146, "symmetry": "A′ (⊥ b)", "relative_intensity": 0, "raman_active": true, "kinetic_energy": "O 65%, Se 23%"}, {"frequency_cm-1": 155, "symmetry": "A″ (∥ b)", "relative_intensity": 0, "raman_active": true, "kinetic_energy": "O 53%, Se 39%"}, {"frequency_cm-1": 157, "symmetry": "A′ (⊥ b)", "relative_intensity": 0, "raman_active": true, "kinetic_energy": "O 52%, Se 40%"}, {"frequency_cm-1": 158, "symmetry": "A″ (∥ b)", "relative_intensity": 0, "raman_active": true, "kinetic_energy": "Se 55%, O 45%"}, {"frequency_cm-1": 164, "symmetry": "A′ (⊥ b)", "relative_intensity": 0, "raman_active": true, "kinetic_energy": "O 66%, Se 19%, Nb 15%"}, {"frequency_cm-1": 172, "symmetry": "A′ (⊥ b)", "relative_intensity": 0, "raman_active": true, "kinetic_energy": "O 69%, Se 27%"}, {"frequency_cm-1": 174, "symmetry": "A″ (∥ b)", "relative_intensity": 0, "raman_active": true, "kinetic_energy": "O 66%, Se 29%"}, {"frequency_cm-1": 193, "symmetry": "A′ (⊥ b)", "relative_intensity": 2, "raman_active": true, "kinetic_energy": "O 43%, Se 30%, Nb 28%"}, {"frequency_cm-1": 194, "symmetry": "A″ (∥ b)", "relative_intensity": 0, "raman_active": true, "kinetic_energy": "O 51%, Se 36%"}, {"frequency_cm-1": 194, "symmetry": "A′ (⊥ b)", "relative_intensity": 5, "raman_active": true, "kinetic_energy": "O 52%, Se 36%"}, {"frequency_cm-1": 199, "symmetry": "A″ (∥ b)", "relative_intensity": 0, "raman_active": true, "kinetic_energy": "O 45%, Se 34%, Nb 21%"}, {"frequency_cm-1": 202, "symmetry": "A″ (∥ b)", "relative_intensity": 2, "raman_active": true, "kinetic_energy": "O 64%, Se 28%"}, {"frequency_cm-1": 202, "symmetry": "A′ (⊥ b)", "relative_intensity": 18, "raman_active": true, "kinetic_energy": "O 48%, Nb 43%"}, {"frequency_cm-1": 224, "symmetry": "A′ (⊥ b)", "relative_intensity": 4, "raman_active": true, "kinetic_energy": "O 64%, Se 28%"}, {"frequency_cm-1": 225, "symmetry": "A″ (∥ b)", "relative_intensity": 0, "raman_active": true, "kinetic_energy": "O 75%, Se 22%"}, {"frequency_cm-1": 230, "symmetry": "A′ (⊥ b)", "relative_intensity": 4, "raman_active": true, "kinetic_energy": "O 58%, Se 33%"}, {"frequency_cm-1": 236, "symmetry": "A′ (⊥ b)", "relative_intensity": 3, "raman_active": true, "kinetic_energy": "O 70%, Se 26%"}, {"frequency_cm-1": 238, "symmetry": "A′ (⊥ b)", "relative_intensity": 0, "raman_active": true, "kinetic_energy": "O 62%, Se 34%"}, {"frequency_cm-1": 240, "symmetry": "A″ (∥ b)", "relative_intensity": 1, "raman_active": true, "kinetic_energy": "O 78%, Se 19%"}, {"frequency_cm-1": 246, "symmetry": "A″ (∥ b)", "relative_intensity": 7, "raman_active": true, "kinetic_energy": "O 83%"}, {"frequency_cm-1": 246, "symmetry": "A′ (⊥ b)", "relative_intensity": 2, "raman_active": true, "kinetic_energy": "O 81%, Se 15%"}, {"frequency_cm-1": 250, "symmetry": "A′ (⊥ b)", "relative_intensity": 25, "raman_active": true, "kinetic_energy": "O 63%, Se 31%"}, {"frequency_cm-1": 256, "symmetry": "A″ (∥ b)", "relative_intensity": 0, "raman_active": true, "kinetic_energy": "O 79%, Se 19%"}, {"frequency_cm-1": 264, "symmetry": "A′ (⊥ b)", "relative_intensity": 13, "raman_active": true, "kinetic_energy": "O 62%, Se 26%"}, {"frequency_cm-1": 267, "symmetry": "A″ (∥ b)", "relative_intensity": 0, "raman_active": true, "kinetic_energy": "O 81%"}, {"frequency_cm-1": 267, "symmetry": "A′ (⊥ b)", "relative_intensity": 7, "raman_active": true, "kinetic_energy": "O 80%, Se 19%"}, {"frequency_cm-1": 272, "symmetry": "A′ (⊥ b)", "relative_intensity": 6, "raman_active": true, "kinetic_energy": "O 85%"}, {"frequency_cm-1": 278, "symmetry": "A′ (⊥ b)", "relative_intensity": 0, "raman_active": true, "kinetic_energy": "O 63%, Se 24%"}, {"frequency_cm-1": 283, "symmetry": "A″ (∥ b)", "relative_intensity": 5, "raman_active": true, "kinetic_energy": "O 59%, Nb 21%, Se 21%"}, {"frequency_cm-1": 285, "symmetry": "A′ (⊥ b)", "relative_intensity": 0, "raman_active": true, "kinetic_energy": "O 93%"}, {"frequency_cm-1": 288, "symmetry": "A″ (∥ b)", "relative_intensity": 1, "raman_active": true, "kinetic_energy": "O 70%, Nb 15%"}, {"frequency_cm-1": 300, "symmetry": "A′ (⊥ b)", "relative_intensity": 10, "raman_active": true, "kinetic_energy": "O 76%, Nb 15%"}, {"frequency_cm-1": 303, "symmetry": "A″ (∥ b)", "relative_intensity": 0, "raman_active": true, "kinetic_energy": "O 74%, Nb 16%"}, {"frequency_cm-1": 306, "symmetry": "A″ (∥ b)", "relative_intensity": 13, "raman_active": true, "kinetic_energy": "O 62%, Se 21%, Nb 17%"}, {"frequency_cm-1": 307, "symmetry": "A″ (∥ b)", "relative_intensity": 0, "raman_active": true, "kinetic_energy": "O 81%"}, {"frequency_cm-1": 308, "symmetry": "A′ (⊥ b)", "relative_intensity": 0, "raman_active": true, "kinetic_energy": "O 84%"}, {"frequency_cm-1": 319, "symmetry": "A′ (⊥ b)", "relative_intensity": 10, "raman_active": true, "kinetic_energy": "O 76%, Nb 16%"}, {"frequency_cm-1": 324, "symmetry": "A′ (⊥ b)", "relative_intensity": 2, "raman_active": true, "kinetic_energy": "O 87%"}, {"frequency_cm-1": 330, "symmetry": "A″ (∥ b)", "relative_intensity": 2, "raman_active": true, "kinetic_energy": "O 68%, Nb 21%"}, {"frequency_cm-1": 331, "symmetry": "A′ (⊥ b)", "relative_intensity": 1, "raman_active": true, "kinetic_energy": "O 81%"}, {"frequency_cm-1": 331, "symmetry": "A″ (∥ b)", "relative_intensity": 0, "raman_active": true, "kinetic_energy": "Nb 42%, O 37%, Se 22%"}, {"frequency_cm-1": 339, "symmetry": "A″ (∥ b)", "relative_intensity": 14, "raman_active": true, "kinetic_energy": "O 44%, Nb 38%, Se 17%"}, {"frequency_cm-1": 343, "symmetry": "A″ (∥ b)", "relative_intensity": 6, "raman_active": true, "kinetic_energy": "O 84%"}, {"frequency_cm-1": 356, "symmetry": "A″ (∥ b)", "relative_intensity": 0, "raman_active": true, "kinetic_energy": "O 80%"}, {"frequency_cm-1": 361, "symmetry": "A″ (∥ b)", "relative_intensity": 0, "raman_active": true, "kinetic_energy": "O 61%, Se 26%"}, {"frequency_cm-1": 365, "symmetry": "A′ (⊥ b)", "relative_intensity": 0, "raman_active": true, "kinetic_energy": "O 62%, Se 26%"}, {"frequency_cm-1": 371, "symmetry": "A′ (⊥ b)", "relative_intensity": 0, "raman_active": true, "kinetic_energy": "O 67%, Se 17%, Nb 16%"}, {"frequency_cm-1": 373, "symmetry": "A″ (∥ b)", "relative_intensity": 6, "raman_active": true, "kinetic_energy": "O 50%, Nb 41%"}, {"frequency_cm-1": 380, "symmetry": "A″ (∥ b)", "relative_intensity": 0, "raman_active": true, "kinetic_energy": "O 77%, Nb 16%"}, {"frequency_cm-1": 387, "symmetry": "A′ (⊥ b)", "relative_intensity": 4, "raman_active": true, "kinetic_energy": "O 71%, Se 19%"}, {"frequency_cm-1": 394, "symmetry": "A″ (∥ b)", "relative_intensity": 0, "raman_active": true, "kinetic_energy": "O 77%, Se 16%"}, {"frequency_cm-1": 412, "symmetry": "A″ (∥ b)", "relative_intensity": 5, "raman_active": true, "kinetic_energy": "O 80%, Se 15%"}, {"frequency_cm-1": 415, "symmetry": "A′ (⊥ b)", "relative_intensity": 3, "raman_active": true, "kinetic_energy": "O 79%, Se 19%"}, {"frequency_cm-1": 419, "symmetry": "A″ (∥ b)", "relative_intensity": 0, "raman_active": true, "kinetic_energy": "O 73%, Se 17%"}, {"frequency_cm-1": 431, "symmetry": "A″ (∥ b)", "relative_intensity": 0, "raman_active": true, "kinetic_energy": "O 78%, Se 20%"}, {"frequency_cm-1": 434, "symmetry": "A′ (⊥ b)", "relative_intensity": 4, "raman_active": true, "kinetic_energy": "O 83%"}, {"frequency_cm-1": 437, "symmetry": "A′ (⊥ b)", "relative_intensity": 0, "raman_active": true, "kinetic_energy": "O 93%"}, {"frequency_cm-1": 440, "symmetry": "A″ (∥ b)", "relative_intensity": 0, "raman_active": true, "kinetic_energy": "O 71%, Se 19%"}, {"frequency_cm-1": 446, "symmetry": "A′ (⊥ b)", "relative_intensity": 2, "raman_active": true, "kinetic_energy": "O 81%"}, {"frequency_cm-1": 462, "symmetry": "A′ (⊥ b)", "relative_intensity": 8, "raman_active": true, "kinetic_energy": "O 69%, Se 21%"}, {"frequency_cm-1": 473, "symmetry": "A″ (∥ b)", "relative_intensity": 0, "raman_active": true, "kinetic_energy": "O 76%, Se 16%"}, {"frequency_cm-1": 502, "symmetry": "A″ (∥ b)", "relative_intensity": 17, "raman_active": true, "kinetic_energy": "O 89%", "motion": "stretches Se–O"}, {"frequency_cm-1": 515, "symmetry": "A′ (⊥ b)", "relative_intensity": 16, "raman_active": true, "kinetic_energy": "O 84%", "motion": "stretches Se–O"}, {"frequency_cm-1": 533, "symmetry": "A′ (⊥ b)", "relative_intensity": 21, "raman_active": true, "kinetic_energy": "O 80%, Se 19%", "motion": "stretches Se–O"}, {"frequency_cm-1": 549, "symmetry": "A″ (∥ b)", "relative_intensity": 0, "raman_active": true, "kinetic_energy": "O 75%, Se 25%", "motion": "stretches Se–O"}, {"frequency_cm-1": 603, "symmetry": "A′ (⊥ b)", "relative_intensity": 1, "raman_active": true, "kinetic_energy": "O 84%", "motion": "stretches Se–O"}, {"frequency_cm-1": 611, "symmetry": "A′ (⊥ b)", "relative_intensity": 100, "raman_active": true, "kinetic_energy": "O 84%", "motion": "stretches Se–O"}, {"frequency_cm-1": 621, "symmetry": "A″ (∥ b)", "relative_intensity": 33, "raman_active": true, "kinetic_energy": "O 85%", "motion": "stretches Se–O"}, {"frequency_cm-1": 634, "symmetry": "A′ (⊥ b)", "relative_intensity": 5, "raman_active": true, "kinetic_energy": "O 87%", "motion": "stretches Se–O"}, {"frequency_cm-1": 645, "symmetry": "A″ (∥ b)", "relative_intensity": 0, "raman_active": true, "kinetic_energy": "O 86%", "motion": "stretches Se–O"}, {"frequency_cm-1": 654, "symmetry": "A″ (∥ b)", "relative_intensity": 8, "raman_active": true, "kinetic_energy": "O 88%", "motion": "stretches Se–O"}, {"frequency_cm-1": 658, "symmetry": "A′ (⊥ b)", "relative_intensity": 42, "raman_active": true, "kinetic_energy": "O 91%"}, {"frequency_cm-1": 669, "symmetry": "A′ (⊥ b)", "relative_intensity": 23, "raman_active": true, "kinetic_energy": "O 91%"}, {"frequency_cm-1": 684, "symmetry": "A′ (⊥ b)", "relative_intensity": 95, "raman_active": true, "kinetic_energy": "O 90%", "motion": "stretches Se–O"}, {"frequency_cm-1": 686, "symmetry": "A″ (∥ b)", "relative_intensity": 10, "raman_active": true, "kinetic_energy": "O 87%", "motion": "stretches Se–O"}, {"frequency_cm-1": 723, "symmetry": "A″ (∥ b)", "relative_intensity": 0, "raman_active": true, "kinetic_energy": "O 85%", "motion": "stretches Se–O"}, {"frequency_cm-1": 750, "symmetry": "A″ (∥ b)", "relative_intensity": 0, "raman_active": true, "kinetic_energy": "O 84%", "motion": "stretches Se–O"}, {"frequency_cm-1": 761, "symmetry": "A′ (⊥ b)", "relative_intensity": 6, "raman_active": true, "kinetic_energy": "O 88%", "motion": "stretches Se–O"}, {"frequency_cm-1": 857, "symmetry": "A″ (∥ b)", "relative_intensity": 16, "raman_active": true, "kinetic_energy": "O 92%", "motion": "stretches Se–O"}, {"frequency_cm-1": 867, "symmetry": "A″ (∥ b)", "relative_intensity": 3, "raman_active": true, "kinetic_energy": "O 92%", "motion": "stretches Se–O"}, {"frequency_cm-1": 872, "symmetry": "A′ (⊥ b)", "relative_intensity": 6, "raman_active": true, "kinetic_energy": "O 93%", "motion": "stretches Se–O"}, {"frequency_cm-1": 895, "symmetry": "A′ (⊥ b)", "relative_intensity": 10, "raman_active": true, "kinetic_energy": "O 90%", "motion": "stretches Se–O"}, {"frequency_cm-1": 910, "symmetry": "A′ (⊥ b)", "relative_intensity": 0, "raman_active": true, "kinetic_energy": "O 89%", "motion": "stretches Se–O"}, {"frequency_cm-1": 911, "symmetry": "A″ (∥ b)", "relative_intensity": 1, "raman_active": true, "kinetic_energy": "O 86%", "motion": "stretches Se–O"}, {"frequency_cm-1": 917, "symmetry": "A″ (∥ b)", "relative_intensity": 0, "raman_active": true, "kinetic_energy": "O 85%", "motion": "stretches Se–O"}, {"frequency_cm-1": 930, "symmetry": "A′ (⊥ b)", "relative_intensity": 0, "raman_active": true, "kinetic_energy": "O 93%", "motion": "stretches Se–O"}, {"frequency_cm-1": 940, "symmetry": "A′ (⊥ b)", "relative_intensity": 3, "raman_active": true, "kinetic_energy": "O 89%", "motion": "stretches Se–O"}, {"frequency_cm-1": 965, "symmetry": "A″ (∥ b)", "relative_intensity": 0, "raman_active": true, "kinetic_energy": "O 94%"}, {"frequency_cm-1": 974, "symmetry": "A″ (∥ b)", "relative_intensity": 0, "raman_active": true, "kinetic_energy": "O 94%"}]}, "ground_state": {"method": "r²SCAN", "program": "dft", "energy_above_hull_meV_per_atom": 0, "magnetic_order": "none"}, "notes_on_the_results": {"notes": ["The second strongest line, at 684 cm⁻¹, is 95% as strong as the strongest, so a small error could make them change places.", "The Born charges, as means over directions and each element's atoms, are 7.19 for Nb, 3.74 for Se and −2.26 for O. A line's dipole needn't follow from the mean Born charges, since their principal values run from 5.44 to 8.57 for Nb, from 2.04 to 5.08 for Se and from −5.88 to −0.58 for O."]}, "run_times": {"this_property": ["r²SCAN DFPT Γ-point phonons, permittivity and Born charges with their ground state (38 atoms, 24 k-points, further k-points of its own for the field's response): 11 s on one H100 GPU."]}}